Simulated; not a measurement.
{"series": "A molecule breaks one of a surface atom's bonds (the etchant: H₂O; the surface: amorphous Si₂N₂O with 1.7 NH₂, 3.4 OH and 3.4 NH per nm²; the site: 2; the bond: to *N (a back bond); the atom's end groups: (OH); the atom's bonds to the solid: 3)", "what_changes": "the proton's relay", "about": "These values are gathered from the members' own records, and the series may have further members that aren't given here. A pair of members is compared in the methods that have both. The methods disagree on it if two put it in opposite orders, each by more than any stated margin, and it's otherwise too close to tell if one is within that margin. Signs are counted likewise. A percentage is null where the mean size is within the margin. Agreement between methods doesn't show that they're right.", "quantities": [{"quantity": "the barrier from the lowest earlier minimum on the surface to the saddle, in eV"}, {"quantity": "the largest rise on the whole way from the reactants to the products, any desorption included, in eV"}, {"quantity": "the saddle's energy from the gas, in eV"}, {"quantity": "the adsorption energy, in eV", "methods_and_checks": ["Plane-wave PAW DFT on slabs in VASP 6.6.1, with no zero-point terms. A learned potential proposed the structures, r²SCAN+rVV10 converged them, and any other method is a single point on those. Where 17 saddles from the same search were set against experiments, mostly for small molecules on silicon and metals, r²SCAN+rVV10's energy from the gas was off by 0.38 eV on average (70% of their mean size), and too low in 16. Against seven measured activation energies of eliminations from silanes, halodisilanes and germanes in the gas, r²SCAN+rVV10 with zero-point terms was off by 0.18 eV on average (8%), and missed our mark on the changes between like reactions (0.28 eV off, or about 100% of their mean size). On those molecules ωB97M-V (7%) and CCSD(T) (5%) met our marks. The highest step of one atom's removal didn't predict the measured activation energies of eight whole etches of Si and SiO₂, and missed our mark. Three of those, all by halogens or their atoms, had a stage for which no path to a stable product was found, and the other five were off by 0.8 eV on average (about 80%). These checks, and any counts of repeated searches, are from calculations in our DFT code, another code. The quickest 26 of 28 steps that were searched afresh in both codes had the same sort of outcome, though in one a search found only a part of the path. Their r²SCAN+rVV10 barriers and other energies differed by a mean 0.018 eV (under 2%), and by at most 0.05 eV but for two reaction energies (0.13 and 0.28 eV), whose searches probably found different products. The other 2 weren't compared. RPBE has no dispersion term, so can put a state that dispersion binds, as it does a large adsorbed molecule, far too high. The methods' agreement is therefore also counted without it."], "members": [{"member": "H₂O", "note": "Its own record lists a doubt.", "r²SCAN+rVV10": -1.61, "HSE06-D3(BJ)": -1.48, "rev-vdW-DF2": -1.49, "RPBE": -0.51}, {"member": "a group of the surface", "note": "Its own record lists a doubt.", "r²SCAN+rVV10": -1.01, "HSE06-D3(BJ)": -0.95, "rev-vdW-DF2": -0.95, "RPBE": -0.43}, {"member": "none", "note": "Its own record lists a doubt.", "r²SCAN+rVV10": -1.01, "HSE06-D3(BJ)": -0.95, "rev-vdW-DF2": -0.94, "RPBE": -0.43}], "agreement": {"margin": 0.03, "all methods but RPBE": {"on_each_member's_sign": {"agree": 3, "disagree": 0}, "on_each_pair's_order": {"agree": 2, "disagree": 0, "too_close_to_tell": 1}}, "all methods": {"on_each_member's_sign": {"agree": 3, "disagree": 0}, "on_each_pair's_order": {"agree": 2, "disagree": 0, "too_close_to_tell": 1}}, "HSE06-D3(BJ) against r²SCAN+rVV10": {"on_each_member's_sign": {"agree": 3, "disagree": 0}, "on_each_pair's_order": {"agree": 2, "disagree": 0, "too_close_to_tell": 1}, "mean_difference": 0.0833, "mean_absolute_difference_as_percent_of_the_mean_size": 6.9, "mean_absolute_difference_in_changes_between_members_as_percent_of_their_mean_size": 11.7}, "rev-vdW-DF2 against r²SCAN+rVV10": {"on_each_member's_sign": {"agree": 3, "disagree": 0}, "on_each_pair's_order": {"agree": 2, "disagree": 0, "too_close_to_tell": 1}, "mean_difference": 0.0833, "mean_absolute_difference_as_percent_of_the_mean_size": 6.9, "mean_absolute_difference_in_changes_between_members_as_percent_of_their_mean_size": 10.0}, "RPBE against r²SCAN+rVV10": {"on_each_member's_sign": {"agree": 3, "disagree": 0}, "on_each_pair's_order": {"agree": 2, "disagree": 0, "too_close_to_tell": 1}, "mean_difference": 0.753, "mean_absolute_difference_as_percent_of_the_mean_size": 62.3, "mean_absolute_difference_in_changes_between_members_as_percent_of_their_mean_size": 86.7}}}, {"quantity": "the reaction energy, in eV", "methods_and_checks": ["Plane-wave PAW DFT on slabs in VASP 6.6.1, with no zero-point terms. A learned potential proposed the structures, r²SCAN+rVV10 converged them, and any other method is a single point on those. Where 17 saddles from the same search were set against experiments, mostly for small molecules on silicon and metals, r²SCAN+rVV10's energy from the gas was off by 0.38 eV on average (70% of their mean size), and too low in 16. Against seven measured activation energies of eliminations from silanes, halodisilanes and germanes in the gas, r²SCAN+rVV10 with zero-point terms was off by 0.18 eV on average (8%), and missed our mark on the changes between like reactions (0.28 eV off, or about 100% of their mean size). On those molecules ωB97M-V (7%) and CCSD(T) (5%) met our marks. The highest step of one atom's removal didn't predict the measured activation energies of eight whole etches of Si and SiO₂, and missed our mark. Three of those, all by halogens or their atoms, had a stage for which no path to a stable product was found, and the other five were off by 0.8 eV on average (about 80%). These checks, and any counts of repeated searches, are from calculations in our DFT code, another code. The quickest 26 of 28 steps that were searched afresh in both codes had the same sort of outcome, though in one a search found only a part of the path. Their r²SCAN+rVV10 barriers and other energies differed by a mean 0.018 eV (under 2%), and by at most 0.05 eV but for two reaction energies (0.13 and 0.28 eV), whose searches probably found different products. The other 2 weren't compared. RPBE has no dispersion term, so can put a state that dispersion binds, as it does a large adsorbed molecule, far too high. The methods' agreement is therefore also counted without it. A relay comes back unchanged, so it can't change this energy. Any differences here only show which forms of the surface and the product each case's search found."], "members": [{"member": "H₂O", "note": "Its own record lists a doubt. It's to the lowest product found. The path's own is -0.37 eV in r²SCAN+rVV10. r²SCAN+rVV10 chose that product, and in RPBE the record's other one is lower.", "r²SCAN+rVV10": -0.48, "HSE06-D3(BJ)": -0.36, "rev-vdW-DF2": -0.27}, {"member": "a group of the surface", "note": "Its own record lists a doubt. It's to the lowest product found. The path's own is -0.44 eV in r²SCAN+rVV10. r²SCAN+rVV10 chose that product, and in RPBE the record's other one is lower. ", "r²SCAN+rVV10": -0.51, "HSE06-D3(BJ)": -0.42, "rev-vdW-DF2": -0.32}, {"member": "none", "note": "Its own record lists a doubt. It's to the lowest product found. The path's own is -0.32 eV in r²SCAN+rVV10.", "r²SCAN+rVV10": -0.48, "HSE06-D3(BJ)": -0.36, "rev-vdW-DF2": -0.27}]}]}